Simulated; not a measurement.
{"formula": "C28H24CoN18", "space_group": "P-1", "property": "Bader charges", "method": {"name": "r²SCAN+rVV10, with Bader's analysis of the density", "program": "our DFT code", "known_error": "In our tests on over 100 crystals, our DFT code's and VASP's mean charges of an element differed by 0.01 e in the median, and by about 0.3 e at most, in perchlorates, where our DFT code's match a calculation with all the electrons."}, "notes": ["Sites are numbered by element in the order of the structure's list, and are given only where an element's atoms differ by 0.05 e or more.", "A Bader charge is not an oxidation state: in a salt it's usually smaller, and in an alloy it also counts how the atoms share the space.", "Our own script averages the atoms' charges, and gives any maximum of the density on a bond between two like atoms of a non-metal or metalloid to those atoms.", "The remaining notes are on the crystal's structure and ground state.", "Without a U, the gap in r²SCAN+rVV10 of a compound with moments on an open d shell can be several times too narrow.", "r²SCAN+rVV10 can choose the wrong magnetic order, or give one to a crystal that really has none."], "caution": "The crystal's structure or ground state is in some doubt; see the notes after the results.", "structure": {"cell": {"a": 8.157, "b": 9.213, "c": 9.44, "alpha": 93.86, "beta": 94.48, "gamma": 98.01}, "sites": [["Co", "1a", 0, 0, 0], ["C", "2i", 0.0797, 0.9966, 0.334], ["C", "2i", 0.1631, 0.342, 0.0188], ["C", "2i", 0.1441, 0.3984, 0.4108], ["C", "2i", 0.1879, 0.3526, 0.544], ["C", "2i", 0.2047, 0.5392, 0.3774], ["C", "2i", 0.23, 0.8705, 0.2199], ["C", "2i", 0.2313, 0.7976, 0.8465], ["C", "2i", 0.2896, 0.4496, 0.6435], ["C", "2i", 0.31, 0.6362, 0.4753], ["C", "2i", 0.3364, 0.0215, 0.8545], ["C", "2i", 0.3405, 0.5602, 0.0513], ["C", "2i", 0.351, 0.5914, 0.6108], ["C", "2i", 0.3854, 0.7833, 0.4296], ["C", "2i", 0.4588, 0.692, 0.7243], ["N", "2i", 0.1122, 0.218, 0.0271], ["N", "2i", 0.113, 0.9554, 0.1997], ["N", "2i", 0.1688, 0.9418, 0.4346], ["N", "2i", 0.2018, 0.48, 0.0029], ["N", "2i", 0.2044, 0.9309, 0.8937], ["N", "2i", 0.2639, 0.8614, 0.359], ["N", "2i", 0.3727, 0.809, 0.7828], ["N", "2i", 0.4414, 0.9517, 0.7867], ["N", "2i", 0.4571, 0.6476, 0.0888], ["H", "2i", 0.0137, 0.9358, 0.6414], ["H", "2i", 0.0637, 0.3245, 0.3323], ["H", "2i", 0.1423, 0.2424, 0.5707], ["H", "2i", 0.1546, 0.6947, 0.8588], ["H", "2i", 0.1689, 0.5743, 0.2735], ["H", "2i", 0.2936, 0.8175, 0.1399], ["H", "2i", 0.3242, 0.4153, 0.748], ["H", "2i", 0.3563, 0.1393, 0.8774], ["H", "2i", 0.448, 0.8566, 0.5187], ["H", "2i", 0.4287, 0.2517, 0.3142], ["H", "2i", 0.4757, 0.7664, 0.3527], ["H", "2i", 0.4961, 0.6294, 0.8123]], "relaxed_in": "r²SCAN+rVV10", "starting_structure": "a measured one from the Crystallography Open Database"}, "values": {"mean_charges_e": {"Co": 1.41, "C": 0.59, "N": -1.13, "H": 0.1}, "charges_of_unlike_sites_e": {"C1": 1.05, "C2": 1.78, "C3": -0.03, "C4": -0.04, "C5": -0.04, "C6": 1.1, "C7": 1.06, "C8": -0.05, "C9": -0.02, "C10": 1.04, "C11": 1.72, "C12": -0.02, "C13": 0.36, "C14": 0.33, "N1": -1.43, "N2": -1.31, "N3": -0.74, "N4": -1.53, "N5": -1.3, "N6": -0.9, "N7": -0.87, "N8": -0.73, "N9": -1.38, "H1": 0.14, "H2": 0.05, "H3": 0.06, "H4": 0.16, "H5": 0.05, "H6": 0.18, "H7": 0.09, "H8": 0.17, "H9": 0.08, "H10": 0.08, "H11": 0.1, "H12": 0.09}, "mean_basin_volumes_Å3": {"Co": 9.3, "C": 9.4, "N": 15.1, "H": 5.9}}, "ground_state": {"method": "r²SCAN+rVV10", "program": "our DFT code", "energy_above_hull_meV_per_atom": 241, "magnetic_order": "ferromagnetic", "kind_of_order_is_decided_in_this_method": false}, "notes_on_the_results": {"notes": ["The remaining notes are on the crystal's structure and ground state.", "The magnetic order is undecided, since the lowest states are too close to rank with confidence. The spins lie 8.2 Å or more apart and hardly couple, so they would be paramagnetic at all but the lowest temperatures."]}, "run_times": {"this_property": ["Our DFT code, r²SCAN+rVV10 single point with Bader charges (71 atoms, 64 k-points, spin-polarised): 4.5 min on 16 vCPUs (AMD EPYC)."]}}